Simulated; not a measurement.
{"formula": "TlInSnCl6", "space_group": "P312", "property": "effective masses", "method": {"name": "r²SCAN+rVV10 without spin–orbit coupling or phonons, as the bare bands' conductivity masses, averaged over each edge's carriers at 300 K", "program": "The DFT code and BoltzTraP2 26.3.1"}, "notes": ["A carrier's mass is the harmonic mean over directions.", "The distance to the next band is the least at one k-point, among the states within 0.1 eV of the edge.", "A density-of-states mass gives the effective density of states at 300 K, and can lie under the conductivity mass where a band isn't parabolic.", "Spin–orbit coupling on its heavy atoms can change the masses markedly.", "Coordinates of k are in the reciprocal axes of the conventional cell.", "The remaining notes are on the crystal's structure and ground state.", "Without spin–orbit coupling, the gap in r²SCAN+rVV10 of a halide of Tl or Pb is typically about 10% too narrow.", "With spin–orbit coupling a gap in r²SCAN+rVV10 is usually too narrow, so it needn't be nearer the real one than the gap without."], "caution": "Some of these results are doubtful; see the notes after them.", "values": {"electron_mass_mₑ": 0.97, "electron_masses_by_direction_mₑ": {"in the ab plane": 1.0, "along c": 0.86}, "electron_density_of_states_mass_mₑ": 1.5, "effective_density_of_conduction_states_at_300_K_per_cm3": 4.5e+19, "conduction_bottom_at": "near k = (0.33, 0.33, 0.28)", "distance_to_the_next_conduction_band_eV": 1.16, "hole_mass_mₑ": 4.7, "hole_masses_by_direction_mₑ": {"in the ab plane": 5.1, "along c": 4.2}, "hole_density_of_states_mass_mₑ": 4.1, "effective_density_of_valence_states_at_300_K_per_cm3": 2.1e+20, "valence_top_at": "Γ", "distance_to_the_next_valence_band_eV": 0.87}, "structure": {"cell": {"a": 7.06, "c": 6.498}, "sites": [["Tl", "1a", 0, 0, 0], ["In", "1d", "1/3", "2/3", 0.5], ["Sn", "1f", "2/3", "1/3", 0.5], ["Cl", "6l", 0.033, 0.3857, 0.2719]], "relaxed_in": "r²SCAN+rVV10", "starting_structure": "a calculated one from the Alexandria database"}, "ground_state": {"method": "r²SCAN+rVV10", "program": "dft", "energy_above_hull_meV_per_atom": 53, "magnetic_order": "none"}, "notes_on_the_results": {"on_the_method": {"known_error": "We have no test on bands as narrow as its holes', whose masses depend strongly on the functional, and whose real carriers often hop as small polarons."}}, "run_times": {"this_property": ["r²SCAN+rVV10 single point with band energies, 2 runs (9 atoms, 4×4×4 k-mesh): 22 s (bands at 39 k-points) and 23 s (bands at 37 k-points) on 4 vCPUs (Intel Xeon).", "r²SCAN+rVV10 single point with band energies, 3 runs (9 atoms, 4×4×4 k-mesh): from 12 s (bands at 126 k-points) to 27 s (bands at 320 k-points) on 16 vCPUs (Intel Xeon), summing to 61 s.", "BoltzTraP2, band interpolation and Boltzmann transport (9 atoms, 2 bands, 162 irreducible k-points): 3 s on 4 vCPUs (AMD EPYC).", "Together these used 19 vCPU-minutes."]}}